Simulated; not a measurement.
{"conductor": "Mo (bcc)", "boundary": "Σ11 (332)[1-10] symmetric tilt boundary", "disorientation_deg": 50.5, "guest": "P", "series": ["The resistance that guests add to the Σ11 (332)[1-10] symmetric tilt boundary of Mo (bcc)", "The resistance that P adds to conductors' grain boundaries"], "method": "Landauer transmission at zero bias between two semi-infinite perfect crystals, from plane-wave PAW DFT in our DFT code, in r²SCAN, PBEsol and LAK (the meta-GGA of Lebeda, Aschebrock and Kümmel), all on one structure. The junction's potential comes from a slab of 73 atoms, with about 15 Å or more of each crystal, k-points that span 38 Å or more, a Gaussian smearing of 0.1 eV and no search for lower electronic states. Each crystal's potential comes from a bulk run of its own. The plane waves fade out smoothly around 450 eV in r²SCAN, 300 eV in PBEsol and 570 eV in LAK. The conductance per area, G, is averaged over the electrons' energies at 300 K, with the atoms at rest, and is summed over 1,222 inequivalent k-points in r²SCAN, which the program refined. With G₁ and G₂ the perfect crystals' ballistic conductances, the specific resistance is 1/G − (1/G₁ + 1/G₂)/2, a formula that takes the arriving electrons' directions to be randomised. 1 fΩ m² is 10⁻¹⁵ Ω m². Those sizes and methods are of the cell with 4.3 guests per nm². The clean boundary has the same cutoffs, in its own repeat.", "structure_found_by": "The clean boundary is flat, ordered and at 0 K. 5,443 trials on interatomic potentials, ranked by the learned potential PET-MAD, proposed its forms. r²SCAN relaxed the best in a periodic bicrystal, whose boundaries are about 13 Å apart, and this is the lowest that ended soundly, or the simplest that ties with it. It was then set between two perfect crystals at r²SCAN's lattice, which were held at the offset of that bicrystal's grains, and r²SCAN relaxed the 19 Å between them again, in a slab with about 7 Å or more of each. At 1.07 guests per nm², a learned potential proposed the guest's sites, r²SCAN relaxed 8 of them, and the lowest sound one was taken. Each denser cell starts from that site in a smaller repeat, with no new search, so it needn't be the lowest form at its coverage, and whether it would form wasn't calculated. Every cell was relaxed as a bicrystal with guests at one of its two boundaries, whose grains could part and slide, and then between perfect crystals as the clean one was. The guests are an ordered array, and not a random one. The dilute guest had no moment over 0.1 μB, so no cell has spin.", "tests": "On 15 ordered grain boundaries in 11 conductors, 25 Å of each crystal in the slab changed the resistance by at most 0.5%. Relaxing a region about 10 Å thicker around each of those boundaries changed its resistance by at most 2%. As a second code, SIESTA with TBtrans repeated 200 of our smaller ordered boundaries in PBEsol, on the same structures and by the same formula. Of those, 95 had a guest, and 183 were drawn at random. It gave no result on 2 more. Our DFT code's whole resistance differed from SIESTA's by a median 1.3%, and by at most 20%. In seven null tests, in which the guest was the host's own atom in a shaken supercell, the resistance came within 1.5% of the clean boundary's, and our margin for a real change is twice that. Without the refined run, what the guests add in the main method moved by a median 0.2% of the clean boundary's resistance, and by at most 3%, in 51 cells of 19 cases. A null test at copper's coherent twin was then 3.6% off, so without that run the margin is 7% at a boundary that reflects under a tenth.", "lab_check": "We found no usable measurement of what a known amount of an impurity adds to a boundary's resistance. On elemental metals' clean boundaries this method missed its lab check, as in earlier studies, since real polycrystals resisted up to several times as much.", "the_dilute_site": {"about": "In r²SCAN, PBEsol and RPBE, on r²SCAN's structures, scaled to each method's lattice, at a fixed length and at 0 K. A negative energy favours the boundary over the guest's lowest site in the bulk. In 20 tests, twice the area moved such an energy by about 0.04 eV on average (3 to 6% of the mean size), and by 0.2 eV at most. The lab check above isn't of these energies.", "sort": "an added atom", "distance_from_the_boundary's_plane_A": 0.67, "segregation_energy_eV": {"r²SCAN": -1.43, "PBEsol": -1.2, "RPBE": -1.32}}, "by_coverage": [{"guests_per_nm2": 1.07, "guests'_spacing_along_their_rows_and_between_those_A": [10.3, 9.0], "doubts": ["Some of these results are doubtful; see the notes after them."], "results": {"r²SCAN": {"specific_resistance_fOhm_m2": 0.934, "conductance_per_fOhm_m2": 0.5665, "perfect_crystal's_ballistic_conductance_per_fOhm_m2": 1.2, "percent_of_channels_reflected": 52.9, "program's_estimate_of_the_k_sum's_error_in_the_conductance_percent": 0.8}, "PBEsol": {"specific_resistance_fOhm_m2": 0.896, "conductance_per_fOhm_m2": 0.5891, "perfect_crystal's_ballistic_conductance_per_fOhm_m2": 1.25, "percent_of_channels_reflected": 52.8, "program's_estimate_of_the_k_sum's_error_in_the_conductance_percent": 0.9}, "LAK": {"specific_resistance_fOhm_m2": 0.987, "conductance_per_fOhm_m2": 0.5401, "perfect_crystal's_ballistic_conductance_per_fOhm_m2": 1.16, "percent_of_channels_reflected": 53.3, "program's_estimate_of_the_k_sum's_error_in_the_conductance_percent": 0.8}}, "clean_boundary's_specific_resistance_fOhm_m2": {"r²SCAN": 0.914, "PBEsol": 0.885, "LAK": 0.957}, "added_resistance_fOhm_m2": {"r²SCAN": 0.02, "PBEsol": 0.011, "LAK": 0.03}, "added_as_percent_of_the_clean": {"r²SCAN": 2, "PBEsol": 1, "LAK": 3}, "agreement": "The change is within our margin of 3% in some of the methods.", "in_r²SCAN": {"guest's_neighbours_within_1.25_times_its_shortest_bonds_A": {"Mo": [2.26, 2.3, 2.4, 2.63, 2.63, 2.69, 2.69, 2.73, 2.73]}, "widening_over_the_clean_boundary_A": 0.13, "grains'_slide_from_the_start_A": 0.18, "largest_change_in_a_distance_under_3.5_A_from_the_start_A": 0.5, "guest's_Bader_charge_e": -1.11}, "notes_on_the_results": {"doubts": ["In r²SCAN and PBEsol and LAK this cell or the clean one lacks the second, refined self-consistent run, so their difference is less sure.", "In the transmission's longer slab r²SCAN leaves a force of 0.14 eV/Å on a relaxed atom."]}}, {"guests_per_nm2": 4.3, "guests'_spacing_along_their_rows_and_between_those_A": [4.5, 5.2], "doubts": ["Some of these results are doubtful; see the notes after them."], "results": {"r²SCAN": {"specific_resistance_fOhm_m2": 1.25, "conductance_per_fOhm_m2": 0.4809, "perfect_crystal's_ballistic_conductance_per_fOhm_m2": 1.2, "percent_of_channels_reflected": 60.1, "program's_estimate_of_the_k_sum's_error_in_the_conductance_percent": 0.8}, "PBEsol": {"specific_resistance_fOhm_m2": 1.18, "conductance_per_fOhm_m2": 0.5038, "perfect_crystal's_ballistic_conductance_per_fOhm_m2": 1.25, "percent_of_channels_reflected": 59.6, "program's_estimate_of_the_k_sum's_error_in_the_conductance_percent": 0.8}, "LAK": {"specific_resistance_fOhm_m2": 1.33, "conductance_per_fOhm_m2": 0.4549, "perfect_crystal's_ballistic_conductance_per_fOhm_m2": 1.16, "percent_of_channels_reflected": 60.6, "program's_estimate_of_the_k_sum's_error_in_the_conductance_percent": 0.8}}, "clean_boundary's_specific_resistance_fOhm_m2": {"r²SCAN": 0.914, "PBEsol": 0.885, "LAK": 0.957}, "added_resistance_fOhm_m2": {"r²SCAN": 0.335, "PBEsol": 0.297, "LAK": 0.376}, "added_as_percent_of_the_clean": {"r²SCAN": 37, "PBEsol": 34, "LAK": 39}, "agreement": "All 3 methods with a value have it raise the resistance, by 34% to 39%.", "in_r²SCAN": {"guest's_neighbours_within_1.25_times_its_shortest_bonds_A": {"Mo": [2.28, 2.36, 2.4, 2.63, 2.63, 2.77, 2.77, 2.81, 2.81]}, "widening_over_the_clean_boundary_A": 0.51, "grains'_slide_from_the_start_A": 0.09, "largest_change_in_a_distance_under_3.5_A_from_the_start_A": 0.76, "guest's_Bader_charge_e": -1.11}, "notes_on_the_results": {"doubts": ["From its start at the searched site the grains slid by 0.1 Å, and neighbours' distances changed by up to 0.8 Å. So the boundary has changed its form, and the added resistance includes that.", "In r²SCAN and PBEsol and LAK this cell or the clean one lacks the second, refined self-consistent run, so their difference is less sure.", "In the transmission's longer slab r²SCAN leaves a force of 0.14 eV/Å on a relaxed atom."]}}], "the_boundary": {"about": "In r²SCAN, for the clean boundary in the periodic bicrystal. A bond joins atoms within 3.8 Å. An atom is disturbed if its neighbours lie, as a root mean square, over a tenth of the shortest bond from their places in either grain.", "lattice_constants_A": [3.151, 3.151, 3.151], "energy_J_m2": 1.934, "excess_volume_A3_per_A2": 0.22, "repeat's_area_A2": 23.3, "the_boundary's_plane_is": "a glide plane", "disturbed_atoms_per_nm2": 25.8, "net_bonds_missing_per_nm2": 0.0, "shortest_distances_A": {"bicrystal": {"Mo–Mo": 2.53}, "bulk": {"Mo–Mo": 2.73}}}, "structure_at_4.3_guests_per_nm2": {"guest's_place_among_the_atoms_between_counted_from_0": 16, "repeat_in_the_plane_A": [[4.4559, 0.0, 0.0], [0.0, 5.225, 0.0]], "lower_crystal": {"fills_the_heights_below_A": 3.487, "vectors_A": [[-4.4559, 0.0, 0.0], [0.0, -5.225, 0.0], [2.2279, -1.425, 0.6717]], "atoms_A": [["Mo", 2.234, 3.931, 6.51]]}, "atoms_between_A": [["Mo", 2.234, 4.404, 3.828], ["Mo", 0.006, 2.986, 4.5], ["Mo", 2.234, 1.564, 5.162], ["Mo", 0.006, 0.143, 5.84], ["Mo", 2.234, 3.945, 6.509], ["Mo", 0.006, 2.52, 7.179], ["Mo", 2.234, 1.094, 7.853], ["Mo", 0.006, 4.903, 8.525], ["Mo", 2.234, 3.47, 9.181], ["Mo", 0.006, 2.048, 9.863], ["Mo", 2.234, 0.601, 10.561], ["Mo", 0.006, 4.444, 11.229], ["Mo", 2.234, 2.98, 11.802], ["Mo", 0.006, 1.584, 12.559], ["Mo", 2.234, 0.068, 13.373], ["Mo", 0.005, 3.994, 13.881], ["P", 2.232, 2.357, 14.081], ["Mo", 0.004, 1.676, 15.295], ["Mo", 2.232, 3.358, 16.128], ["Mo", 0.004, 4.722, 16.65], ["Mo", 2.232, 0.933, 17.319], ["Mo", 0.004, 2.348, 17.99], ["Mo", 2.232, 3.795, 18.698], ["Mo", 0.004, 5.211, 19.345], ["Mo", 2.232, 1.422, 19.997], ["Mo", 0.004, 2.827, 20.685], ["Mo", 2.232, 4.258, 21.354], ["Mo", 0.004, 0.467, 22.011], ["Mo", 2.232, 1.878, 22.701]], "upper_crystal": {"fills_the_heights_above_A": 23.035, "vectors_A": [[4.4559, 0.0, 0.0], [0.0, 5.225, 0.0], [-2.2279, 1.425, 0.6717]], "atoms_A": [["Mo", 2.232, 1.409, 20.012]]}}, "run_times": ["r²SCAN relaxation between two leads, in our DFT code, 2 runs (48 to 49 atoms): 47 to 127 s each on 16 vCPUs (AMD EPYC).", "r²SCAN relaxation of a bicrystal and its third vector, in our DFT code (153 atoms): 28 s on one H100.", "r²SCAN relaxation of a bicrystal and its third vector, in our DFT code (152 atoms): 144 s on 32 vCPUs (AMD EPYC 9755).", "r²SCAN relaxation between two leads, in our DFT code (185 atoms): 26 s on one H100.", "r²SCAN transmission in our DFT code (281 atoms): 633 s on one H100.", "PBEsol transmission in our DFT code (281 atoms): 496 s on one H100.", "LAK transmission in our DFT code (281 atoms): 644 s on one H100.", "r²SCAN transmission in our DFT code, 2 runs (72 to 73 atoms): 1,141 to 1,410 s each on 16 vCPUs (AMD EPYC, Intel Xeon 6975P-C).", "PBEsol transmission in our DFT code, 2 runs (72 to 73 atoms): 1,554 to 2,844 s each on 16 vCPUs (Intel Xeon).", "LAK transmission in our DFT code, 2 runs (72 to 73 atoms): 717 to 1,449 s each on 16 vCPUs (AMD EPYC).", "r²SCAN relaxation of a bicrystal and its third vector, in our DFT code, 2 runs (38 to 39 atoms): 36 to 118 s each on 16 vCPUs (AMD EPYC)."]}